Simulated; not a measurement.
{"series": "C adatoms on faces of Ag", "what_changes": "the face", "about": "These values are gathered from the members' own records, and the series may have further members that aren't given here. A pair of members is compared in the methods that have both. The methods disagree on it if two put it in opposite orders, each by more than any stated margin, and it's otherwise too close to tell if one is within that margin. Signs are counted likewise. A percentage is null where the mean size is within the margin. Agreement between methods doesn't show that they're right.", "quantities": [{"quantity": "adsorption energy, in eV", "methods_and_checks": ["Plane-wave PAW in the DFT code. Sites and paths were searched on a learned potential that was corrected to each member's first method, and were converged in every semilocal one, while any hybrid's values are single points. An adsorption energy is from the clean slab and the free atom, and is negative where the atom binds. Against 26 measured adsorption energies of metal atoms, nearly all on metals, r²SCAN+rVV10's median error is 26% (0.53 eV; always guessing the measured median gives 15%), and it binds too strongly in 21. That misses our mark of 10%."], "members": [{"member": "Ag(100)", "note": "Its own record lists a doubt.", "r²SCAN+rVV10": -4.116, "PBEsol": -4.916, "RPBE": -3.783}, {"member": "Ag(110)", "note": "Its own record lists a doubt, and the adatom is only metastable on the surface.", "r²SCAN+rVV10": -3.65, "PBEsol": -4.394, "RPBE": -3.29}, {"member": "Ag(111)", "r²SCAN+rVV10": -3.055, "PBEsol": -3.909, "RPBE": -2.917}], "agreement": {"margin": 0.02, "all methods": {"on_each_member's_sign": {"agree": 3, "disagree": 0}, "on_each_pair's_order": {"agree": 3, "disagree": 0}}, "PBEsol against r²SCAN+rVV10": {"on_each_member's_sign": {"agree": 3, "disagree": 0}, "on_each_pair's_order": {"agree": 3, "disagree": 0}, "mean_difference": -0.799, "mean_absolute_difference_as_percent_of_the_mean_size": 22.2, "mean_absolute_difference_in_changes_between_members_as_percent_of_their_mean_size": 10.4}, "RPBE against r²SCAN+rVV10": {"on_each_member's_sign": {"agree": 3, "disagree": 0}, "on_each_pair's_order": {"agree": 3, "disagree": 0}, "mean_difference": 0.277, "mean_absolute_difference_as_percent_of_the_mean_size": 7.7, "mean_absolute_difference_in_changes_between_members_as_percent_of_their_mean_size": 20.9}}}, {"quantity": "barrier for hopping, in the easiest direction, in eV", "methods_and_checks": ["Plane-wave PAW in the DFT code. Sites and paths were searched on a learned potential that was corrected to each member's first method, and were converged in every semilocal one, while any hybrid's values are single points. A barrier for hopping is the highest saddle on the lowest route that was found from the adatom's lowest site to a copy of it, less that site's energy. On flat faces, mostly of metals, r²SCAN+rVV10's barriers have a median error of 26% against 87 measurements, which misses our mark of 20%."], "members": [{"member": "Ag(110)", "note": "Its own record lists a doubt, and the adatom is only metastable on the surface.", "r²SCAN+rVV10": 0.215, "PBEsol": 0.224, "RPBE": 0.185}, {"member": "Ag(111)", "r²SCAN+rVV10": 0.164, "PBEsol": 0.193, "RPBE": 0.142}], "agreement": {"margin": 0.02, "all methods": {"on_each_member's_sign": {"agree": 2, "disagree": 0}, "on_each_pair's_order": {"agree": 1, "disagree": 0}}, "PBEsol against r²SCAN+rVV10": {"on_each_member's_sign": {"agree": 2, "disagree": 0}, "on_each_pair's_order": {"agree": 1, "disagree": 0}, "mean_difference": 0.019, "mean_absolute_difference_as_percent_of_the_mean_size": 10.0, "mean_absolute_difference_in_changes_between_members_as_percent_of_their_mean_size": 39.2}, "RPBE against r²SCAN+rVV10": {"on_each_member's_sign": {"agree": 2, "disagree": 0}, "on_each_pair's_order": {"agree": 1, "disagree": 0}, "mean_difference": -0.026, "mean_absolute_difference_as_percent_of_the_mean_size": 13.7, "mean_absolute_difference_in_changes_between_members_as_percent_of_their_mean_size": 15.7}}}]}